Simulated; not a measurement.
{"formula": "LaVO4", "space_group": "P2_1/c", "property": "each d shell's own U and V, and the gap and moments with them", "method": {"name": "linear response for U and V, starting from the crystal as relaxed in r²SCAN", "program": "dft", "settings": {"element": "V"}, "run_in": "PBEsol+U+V", "as_run": ["The DFT code calculated U and V by linear response in PBEsol, without spin and with no atom moved, and repeated that until they were self-consistent."], "by_quantity": ["band gap: PBEsol with its own U and V"], "in_general": "U, the repulsion within a d shell, and V, that with the ligands' p shells, come from their occupations' response to shifted levels, self-consistently in PBEsol, on the ground state's structure and magnetic order. A U belongs to its functional and orbitals, here the 2+ ions'. Gaps missed measured ones by 0.7 eV on average. A 3d oxide's valence top can be falsely O p, as in LiCoO₂. The DFT code calculates the states, their responses and each U and V. Our own scripts take means, gaps and orbitals' shares from its outputs, and the middle of any V that it gives only as a range.", "caveats": ["U and V are calculated, but the orbitals on which they act were chosen here partly for giving gaps nearer to some measured ones, perhaps including this crystal's."]}, "notes": ["The DFT code calculated U and V by linear response in PBEsol, without spin and with no atom moved, and repeated that until they were self-consistent."], "structure": {"cell": {"a": 6.724, "b": 7.29, "c": 8.4, "beta": 125.73}, "sites": [["La", "4e", 0.1756, 0.1564, 0.2781], ["V", "4e", 0.3138, 0.6649, 0.1988], ["O", "4e", 0.1116, 0.6562, 0.6141], ["O", "4e", 0.1814, 0.0016, 0.7541], ["O", "4e", 0.3424, 0.6054, 0.0181], ["O", "4e", 0.391, 0.2202, 0.1183]], "relaxed_in": "r²SCAN", "starting_structure": "a measured one from the Crystallography Open Database"}, "values": {"mean_U_by_linear_response_in_eV": 6.38, "mean_V_to_the_ligands_by_linear_response_in_eV": 1.26, "band_gap_by_PBEsol+U+V_in_eV": 4.4, "largest_moment_of_an_atom_by_PBEsol+U+V_in_μB": 0, "d_share_of_the_valence-band_top_by_PBEsol+U+V_in_%": 1}, "notes_on_the_results": {"notes": ["U: V 6.38 eV. V: V–O 1.23 eV at 1.69 Å and 1.29 eV at 1.72 Å, with 1.26 eV at lengths between.", "Raising the d levels of one V atom drives electrons out of its shell at 0.459 per eV with the potential held, and at 0.124 once the other electrons have responded. U is roughly the difference of those two rates' reciprocals.", "Occupations of the natural d orbitals, out of 1: V, 3.12 electrons, 0.35 × 2, 0.34, 0.26 × 2 of each spin.", "Band gap: U and V give 4.40 eV, the same U alone gives 3.92 eV, and plain PBEsol gives 3.55 eV.", "Within 0.3 eV of the k-mesh's band edges, the valence band is 96% O p, and the conduction band 34% V d, 8% O p and 58% other orbitals. Here d is counted on the 2+ ions' orbitals, and the other orbitals are all the rest, such as s bands and the other cations' empty shells."]}, "run_times": {"this_calculation": ["PBEsol+U+V self-consistent Hubbard parameters by DFPT with ground states and bands (24 atoms, 4 k-points, 6-point q-mesh): 15 min on 16 vCPUs (Intel Xeon)."]}}